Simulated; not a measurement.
{"property": "binding energies and charge levels of a defect pair", "host": "wurtzite ZnO", "formula": "ZnO", "space_group": "P6_3mc", "defect": "Li on a site of Zn next to Si on a site of Zn", "symbol": "Li_Zn–Si_Zn", "method": "The defects' values and the gaps are calculated by DFT, and not measured. The main ones are the hybrid HSE06's, with PBE0's and r²SCAN's beside them where those were obtained. The program is the DFT code, a plane-wave PAW code, at 420 eV, with one mean-value k-point in each supercell. In every functional the cell is held at r²SCAN's lattice, and the host's sites and the distances between them are r²SCAN's. At each charge r²SCAN relaxed many starts in the small cell (sites, bonds made or broken, spins and random moves), and the best of those in the main cell. HSE06 then relaxed the best few at the charges that might be stable, with further starts where a carrier might settle on one atom. PBE0, whose gap is wider, relaxed HSE06's lowest states again. Charged cells have Kumagai and Oba's correction (Phys. Rev. B 89, 195205), by our own code, with the static permittivity. Band edges are the perfect crystal's in the same functional, a hybrid's from a coarse mesh plus r²SCAN's change to a fine one, and they aren't shifted to the measured gap. As a check of the size, r²SCAN's lowest structures were relaxed again in the large cell. There is no spin–orbit coupling, dispersion term or vibrational energy. Each run's spin is collinear and fixed. Open shells with no net spin were tried only on dangling bonds in a covalent crystal, or where some moments had turned over by themselves. Holes on separate anions were mostly tried only with parallel spins, so their net spin is undecided.", "known_error": "Against 60 measured levels of pairs, most of them in Si and none a deep one in an oxide, this method's HSE06 missed by 0.09 eV on average and by at most 0.42, so close levels or spins may be in the wrong order, and 14 of the 60 came out metastable or at or beyond a band's edge. Against 18 measured binding energies HSE06 missed by 0.21 eV on average and by at most 0.74, nearly always binding too strongly. Other functionals' values weren't checked against measurements. Levels in wide-gap oxides and nitrides are probably less sure, since they move with the share of exact exchange. The large cell moved about 95% of r²SCAN's levels and bindings by 0.09 eV or less, though it tends to move a layered host's further. Searching 61 defects again, with three times the random moves, found a lower state in HSE06 for 5 of them, by 0.2 to 0.5 eV, and at 7 of 183 stable charges.", "definitions": "The two parts are nearest neighbours of their kinds of site, and an interstitial lies beside its partner or on an atom beside it. A binding energy is the separate parts' energy less the pair's, so it's positive where they attract. At a fixed charge the parts share it in the cheapest way that their counted states allow, which may leave a hole (h⁺) or an electron (e⁻) to the crystal. At a given Fermi level each has its own stable charge, and electrons come and go at that level. A neutral defect is the lowest of its neutral state and its charged ones with their carriers given to the crystal, at the band's edge or self-trapped. Each charge has the lowest sites, shape and spin that were found for it, so a level may join states on unlike sites. Levels are thermodynamic. Stable charges, structures and unlabelled values are HSE06's. A level at or just beyond an edge is of a localised state, and may lie inside the real gap, above all where HSE06's is too narrow. Another functional's values are for the same charges, from its own valence band, and may lie outside its own gap. They're left out where no such state was obtained in it, or its lowest isn't counted. A state isn't counted if a carrier has over 30% of its weight spread on the far half of the atoms, so shallow, hydrogen-like levels are missing, and such a donor or acceptor shows as charged across the gap. Nor is one in which the host breaks down at an extreme charge, by joining its anions with more holes than the parts bring or by further atoms leaving their sites, though most that have a milder charge's shape do count, as do most pairs with v_O at +2. Such states weren't searched in full. A state's energy is its cell's less the perfect cell's, with its electrons exchanged at the valence band's top and no reservoir for its atoms. Its nearest atoms are in Å from its middle. An atom's moment is the spin in its share of the cell, which can be a neighbour's dangling bond's. A small v is a vacancy.", "notes_with_values_in_HSE06_unless_they_name_another_method": ["Some of these results are doubtful; see the notes after them."], "band_gap_eV": {"HSE06": 2.53, "PBE0": 3.21, "r2SCAN": 1.24}, "binding_energies": {"at_fixed_charge": [{"reaction": "Li_Zn(-1) + Si_Zn(+2) → Li_Zn–Si_Zn(+1)", "binding_eV": {"HSE06": 1.1, "PBE0": 1.1, "r2SCAN": 1.05, "r2SCAN_in_the_large_cell": 1.06}}], "by_fermi_level_in_HSE06": [{"fermi_level": "the valence band's top", "reaction": "Li_Zn(0) + Si_Zn(+2) + e⁻ → Li_Zn–Si_Zn(+1)", "binding_eV": {"HSE06": 0.96}}, {"fermi_level": "mid-gap", "reaction": "Li_Zn(-1) + Si_Zn(+2) → Li_Zn–Si_Zn(+1)", "binding_eV": {"HSE06": 1.1}}, {"fermi_level": "the conduction band's bottom", "reaction": "Li_Zn(-1) + Si_Zn(+2) → Li_Zn–Si_Zn(+1)", "binding_eV": {"HSE06": 1.1}}], "between_neutral_defects_in_HSE06": {"binding_eV": {"HSE06": 3.49}, "with_their_carriers_in_the_crystal": ["Li_Zn–Si_Zn(+1)", "Si_Zn(+2)"]}, "further_apart_in_r2SCAN": {"charge": 1, "about": "Some pairings beyond nearest neighbours, on the nearest pair's kinds of site, each relaxed once at its spin, with no search. A negative energy means that it's bound more strongly.", "pairings": [{"sites_apart_Å": 4.56, "energy_above_the_nearest_pair_eV": {"r2SCAN": 0.33}}, {"sites_apart_Å": 4.56, "energy_above_the_nearest_pair_eV": {"r2SCAN": 0.34}}]}}, "stable_charges_in_HSE06": [1], "charge_transition_levels": [], "parts_alone": {"Li_Zn": {"stable_charges_in_HSE06": [0, -1], "charge_transition_levels": [{"transition": "(0/-1)", "above_valence_band_eV": {"HSE06": 0.13, "PBE0": 0.5}, "below_conduction_band_in_HSE06_eV": 2.4}]}, "Si_Zn": {"stable_charges_in_HSE06": [2], "charge_transition_levels": []}}, "states": [{"method": "HSE06", "charge": 2, "stable_for_fermi_levels_eV": null, "net_spin_μB": 1, "structure": "One Si lies on a 4-fold site of Zn, with 4 O at 1.65 to 1.66 Å. One Li lies 0.35 Å from a 4-fold site of Zn, with 3 O at 1.85 to 2.02 Å. Those two atoms are 2.95 Å apart. Its largest moments, in μB, are 0.81 on O.", "energy_eV": {"HSE06": 5791.15}, "of_which_Kumagai_Oba_correction_eV": 0.478}, {"method": "HSE06", "charge": 1, "stable_for_fermi_levels_eV": [0.0, 2.53], "net_spin_μB": 0, "structure": "One Si lies on a 4-fold site of Zn, with 4 O at 1.64 to 1.66 Å. One Li lies on a 4-fold site of Zn, with 4 O at 1.91 to 2.26 Å. Those two atoms are 3.29 Å apart.", "energy_eV": {"HSE06": 5790.573}, "of_which_Kumagai_Oba_correction_eV": 0.081, "nearest_atoms": ["Si 0.86 -0.50 -1.31", "Li -0.86 0.50 1.31", "O 0.90 -0.52 0.32", "O -0.50 0.29 -1.86", "O 0.85 -2.06 -1.87", "O 2.21 0.29 -1.87", "O -0.77 2.29 0.67", "O -2.38 -0.48 0.67", "O -0.77 0.45 3.24"]}], "search": {"charges_tried": [-1, 0, 1, 2], "r2SCAN_relaxations_in_the_small_cell": 164, "r2SCAN_relaxations_in_the_main_cell": 6, "HSE06_relaxations": 5}, "host_crystal": {"lattice": "relaxed in r²SCAN", "primitive_cell_Å": ["3.2351 0.0000 0.0000", "-1.6176 2.8017 0.0000", "0.0000 0.0000 5.2112"], "atoms_Å": ["Zn 0.0000 1.8678 5.2096", "Zn 1.6176 0.9339 2.6040", "O 0.0000 1.8678 1.9767", "O 1.6176 0.9339 4.5823"], "static_permittivity_in_r2SCAN_xx_yy_zz": [8.8, 8.8, 9.7], "supercells": {"small": {"atoms": 72, "nearest_image_Å": 10}, "main": {"atoms": 140, "nearest_image_Å": 12.4, "matrix": [[2, 4, -1], [1, -3, -1], [-4, -3, -1]], "k_point": [0.23, -0.23, 0.25]}, "large": {"atoms": 280, "nearest_image_Å": 16}}}, "notes_on_the_results": {"notes_with_values_in_HSE06_unless_they_name_another_method": ["Li_Zn(0) has a state whose carrier is too diffuse for this cell (36% of it is on the far half of the atoms), which isn't counted. As the cell gives it, it would be stable by up to 0.06 eV, so a level near that band may be missing.", "HSE06 probably holds Li_Zn's hole far too weakly. Published DFT with a correction for holes (Lany and Zunger, 2009, arXiv:0905.0018) finds a deep acceptor, with the hole on one O and (0/-1) at 0.86 eV above the valence band. If so, whatever rests on neutral Li_Zn, or on a Fermi level at that band, is off by as much as the levels differ."]}, "run_times": ["search of many r²SCAN relaxations, four at a time, in the small cell, 7 runs (72 atoms): 499 to 992 s each on 16 vCPUs (AMD EPYC).", "r²SCAN relaxation, in the main cell, 11 runs: 40 to 177 s each on 8 vCPUs (AMD EPYC).", "HSE06 band edges, in the primitive cell (4 atoms): 8 s on 32 vCPUs (AMD EPYC).", "r²SCAN band edges, in the primitive cell, 2 runs (4 atoms): 5 to 10 s each on 32 vCPUs (AMD EPYC).", "HSE06 relaxation, in the main cell, 6 runs: 5 to 31 s each on one H100.", "r²SCAN relaxation, in the large cell: 57 s on 32 vCPUs (AMD EPYC).", "r²SCAN relaxation, in the large cell: 6 s on one H100.", "PBE0 relaxation, in the main cell, 2 runs: 5 to 6 s each on one H100.", "PBE0 band edges, in the primitive cell (4 atoms): 7 s on 32 vCPUs (AMD EPYC)."]}